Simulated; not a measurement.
{"property": "binding of a point defect to a dislocation", "host": "ZnTe", "host_structure": "zinc-blende", "dislocation": "30° Shockley partial", "burgers_vector": "1/6⟨112⟩, 2.50 Å long", "line": "⟨110⟩", "glide_plane": "{111}", "core": "Zn core", "form": "glide set, unreconstructed", "defect": "interstitial Ag", "series": ["Interstitials at the 30° Shockley partial (Zn core) in ZnTe, by defect", "Interstitial Ag at the dislocations of ZnTe, by dislocation"], "definition": "The defect's energy in the perfect crystal less that at its best place found at the core, each over the same cell without it, so that a positive value means attraction. The defect is defined by the atoms added and removed, and may take any shape. The main value has the Fermi level at the middle of each method's own gap, and on each side the charge that HSE06 makes stable there, among those found. The cores' own bands keep their filling.", "cell": "A periodic cell of 576 atoms, 17.3 Å long along the line, has two straight dislocations of opposite sign, joined by a ribbon of intrinsic stacking fault. Each lies 21 Å from the nearest other, and the cell was strained to cancel its mean stress, except along the line. The two cores are chemically unlike, and can carry opposite charges, which shifts each one's electrostatic potential. One dislocation takes the defect.", "method": "Plane-wave PAW DFT in our DFT code, at 0 K, with no vibrations or spin–orbit coupling. Every run has a cutoff of 330 eV (the middle of its fade, and below the program's default for many elements), with our DFT code's larger frozen core for Te, and Gaussian smearing of 0.01 eV. r²SCAN relaxed the structures, at its own lattice. The values in HSE06 and a dielectric-dependent r²SCAN hybrid (12.7% exact exchange, which is 1/ε∞ in r²SCAN) are single points on those. Each supercell's energy follows our DFT code's search for lower electronic states, magnetic ones included. The reference is a perfect supercell of 576 atoms with the same length along the line. Forces are under 0.02 eV/Å, at the k-point (¼, ¼, ¼). Charged cells have Kumagai and Oba's correction, with r²SCAN's static permittivity (a mean of 10.5), and the two cells are aligned by the potential at the atoms farthest from the cores. A charge counts only where our own test finds its carriers bound to the defect, and not spread through the cell or along a core. A carrier that only a hybrid's own relaxation would trap is missed.", "search": "At the core the learned potential PET-MAD made 96 relaxations, from unlike hollows and other places and from random leaps. At each charge of the main search another learned potential relaxed 76 starts. In 192 more in all, the interstitial had changed places with a near atom. DFT relaxed 40 structures: the lowest of those, and at other charges its own lowest and some with a bond opened, and some for their likeness to the crystal's best. The perfect crystal was searched likewise, with 14 in DFT.", "known_errors": "This kind of calculation missed its small check against measurements. In Si, r²SCAN binds neutral O 44% and neutral B 90% more strongly than measured, and neutral Au 53% more weakly, though measurements average over sites. A weaker check of sites, mostly against images of nitride alloys, passed with 9 of 10: in eight cases in GaN, AlN and diamond (four from one experiment) r²SCAN puts the solute on the observed side of the core, as its size alone would, and in GaN it picks the dislocation that gathers more Al, but not the one that gathers more Mg. Binding energies in other hosts, and the charge levels, are unchecked. In 15 repeats, a cell with 1.8 times the atoms changed r²SCAN's binding by 0.025 eV (3%) on average, and by up to 0.08 eV (20%) for a charged dopant in GaAs. In 5, a longer line changed it by 0.016 eV (1%) on average. In 29 random cases, two searches from different seeds, one twice as wide and neither with exchanges of atoms, gave main values within 0.05 eV in 25. For a vacancy and an interstitial in SiC they differed by 0.6 and 0.7 eV (19 and 66%). In 6 cases the energy at some charge differed by over 0.1 eV, so the other charges and the levels are less sure. On 67 bindings in 14 semiconductors, r²SCAN in VASP differed by 0.024 eV (2%) on average, and at most by 0.18 eV (43%), for Cu in InP. That leaves out five in which VASP ended in another spin state, and those in which it gave no value. In 58 tests of r²SCAN, PBEsol and RPBE on small cells, these settings gave forces within 0.5% of those at 600 eV with the default cores.", "doubts": ["A charged defect's binding here includes the electrostatic potential of a charged line, which depends on the distance to the other core, and in a real crystal on its screening."], "charge": {"at_the_core": -1, "in_the_perfect_crystal": 1}, "binding_energy_eV": {"r²SCAN": 0.51, "HSE06": 0.27, "dielectric-dependent r²SCAN hybrid": 0.43}, "agreement": "All find attraction. They span 0.24 eV, or 60% of their mean size.", "by_charge": {"+3": {"r²SCAN at the core": "leaves holes in a band", "r²SCAN in the perfect crystal": "leaves holes in a band"}, "+1": {"r²SCAN at the core": "4 Zn + 6 Te at 2.74–3.22 Å, 0.0 μB", "r²SCAN in the perfect crystal": "4 Zn + 6 Te at 2.76–3.10 Å, 0.0 μB", "binding_eV": {"r²SCAN": -0.13, "HSE06": -0.15}}, "0": {"r²SCAN at the core": "3 Zn + 4 Te at 2.76–3.36 Å, 1.0 μB", "r²SCAN in the perfect crystal": "1 Zn + 4 Te at 2.55–2.84 Å, 1.0 μB, and metastable, as freeing carriers to a band gains 0.05 eV"}, "−1": {"r²SCAN at the core": "3 Zn + 4 Te at 2.73–3.16 Å, 0.0 μB", "r²SCAN in the perfect crystal": "1 Zn + 4 Te at 2.63–2.84 Å, 0.0 μB", "binding_eV": {"r²SCAN": 2.01, "HSE06": 1.99}}, "−2": {"r²SCAN at the core": "2 Zn + 4 Te at 2.76–3.17 Å, 1.0 μB, but not stable while the clean core is neutral, so the core itself may hold these carriers", "r²SCAN in the perfect crystal": "not calculated"}, "−3": {"r²SCAN at the core": "3 Zn + 4 Te at 2.88–3.56 Å, 0.0 μB, but not stable while the clean core is neutral, so the core itself may hold these carriers", "r²SCAN in the perfect crystal": "leaves electrons in a band"}}, "charge_levels": {"about": "Transitions between the charges that count, in eV above the perfect crystal's valence edge, so with no shallow, hydrogen-like ones. HSE06 has only the charges that r²SCAN makes stable, or nearly so, in or near its gap, at the core or in the crystal. The core's are given only within the window in which the clean core stays neutral, as judged by the clean array's bands and by opening or forming a bond to trap two carriers, with like trials of one.", "r²SCAN": {"crystal's_gap": 1.8, "in_the_perfect_crystal": {"+1/−1": 1.64}, "window": [0.44, 1.04], "at_the_core": {"+1/−1": 0.58}, "binding_eV_with_the_Fermi_level_at_the_window's_ends": [-0.13, 0.8]}, "HSE06": {"crystal's_gap": 2.24, "in_the_perfect_crystal": {"+1/−1": 1.98}, "window": [0.5, 1.39], "at_the_core": {"+1/−1": 0.91}, "binding_eV_with_the_Fermi_level_at_the_window's_ends": [-0.15, 0.81]}}, "by_place": {"about": "r²SCAN's binding at each unlike place that it relaxed, with the charge +1 there and in the perfect crystal. It leaves out 1 where the defect didn't hold that charge or the other dislocation changed, which may be lower.", "columns": ["x from the core's middle (Å)", "y", "the clean site's volume (% over the crystal's)", "nearest atoms", "binding (eV)"], "rows": [[1.9, -6.4, 1.8, "4 Zn + 6 Te at 2.74–3.22 Å", -0.13], [-0.1, -1.8, 7.1, "3 Te + 4 Zn at 2.82–3.11 Å", -0.16], [5.7, -9.1, 0.7, "4 Te + 6 Zn at 2.77–3.21 Å", -0.2], [-2.6, 4.5, -1.4, "4 Zn + 6 Te at 2.69–3.32 Å", -0.24], [-3.3, -2.9, 1.7, "4 Zn + 6 Te at 2.71–3.32 Å", -0.25]]}, "structures_in_r²SCAN": {"about": "Of the main states. Atoms are given in Å from the guest, with z along the line, and at the core y normal to {111}. The crystal's nearest neighbours are 2.65 Å apart. An interstitial's clean site is the six nearest atoms of the clean cell. A Löwdin charge depends on its basis, and suits only a comparison of the two places.", "clean_core": {"period_ang": 4.32, "in_8.65_ang_of_line": {"rings_of_3_4_5_or_7_atoms": {}, "atoms_without_their_four_usual_neighbours": {"Zn bonded to 3 Te": 2}}, "shortest_and_longest_bonds_ang": {"Zn–Te": [2.56, 2.72]}, "least_and_greatest_bond_angle_deg": [93, 125]}, "at_the_core": {"ang_from_the_core's_middle": 0.5, "side": "level with its middle", "clean_site's_Voronoi_volume_percent_over_the_crystal's": 6.3, "electron's_potential_energy_at_the_clean_site_over_the_far_atoms'_eV": -0.55, "nearest_atoms": "3 Zn + 4 Te at 2.73–3.16 Å", "host_atoms_that_moved_over_0.3_bonds": 1, "Lowdin_charge_e": 0.42, "moment_added_to_the_cell_muB": 0.0, "charge_correction_eV": 0.07, "atoms": ["Ag 0.00 0.00 0.00", "Zn -0.33 0.34 -2.69", "Zn -0.57 0.32 2.75", "Te -2.56 -0.83 -0.92", "Te 1.67 -0.89 2.25", "Te 1.96 -0.97 -1.97", "Te -0.44 2.77 -1.38", "Zn 3.15 0.08 0.17", "Te -0.48 2.87 2.91", "Zn -3.98 0.04 1.14", "Zn -1.75 3.69 0.73", "Te 3.22 2.70 0.47", "Zn -2.42 -3.47 -0.66", "Zn 1.44 -3.60 1.95", "Te -2.73 -0.88 3.38", "Zn 2.01 3.65 -1.67", "Zn 1.50 -3.59 -2.36", "Te -1.09 -4.35 1.57"]}, "in_the_perfect_crystal": {"nearest_atoms": "4 Zn + 6 Te at 2.76–3.10 Å", "host_atoms_that_moved_over_0.3_bonds": 0, "Lowdin_charge_e": 0.49, "moment_added_to_the_cell_muB": 0.0, "charge_correction_eV": 0.06, "atoms": ["Ag 0.00 0.00 0.00", "Zn 0.00 2.76 0.00", "Zn 1.31 -0.92 -2.25", "Zn -2.60 -0.92 0.00", "Zn 1.30 -0.92 2.25", "Te -2.53 1.79 0.00", "Te 1.27 1.79 -2.19", "Te -1.26 -1.79 -2.19", "Te 1.27 1.79 2.19", "Te -1.26 -1.79 2.19", "Te 2.53 -1.79 0.00"]}}, "run_times": ["r²SCAN relaxation of the host alone in the dipole's cell, with a search for lower electronic states, in our DFT code (576 atoms): 57 s on one H100.", "a search of a defect's sites and shapes, with the learned potential PET-MAD, 2 runs (576 atoms): 383 to 613 s each on 16 vCPUs (AMD EPYC 9755).", "r²SCAN relaxation of the defect in the dipole's cell, with a search for lower electronic states, in our DFT code, 40 runs (577 atoms): 69 to 963 s each on one H100.", "relaxations with a learned potential, and not DFT, 16 runs (577 atoms): 9 to 21 s each on one shared H100.", "r²SCAN relaxation of the host after the guest has left, in the dipole's cell, with a search for lower electronic states, in our DFT code, 6 runs (576 atoms): 70 to 90 s each on one H100.", "HSE06 single point of the defect in the dipole's cell, with a search for lower electronic states, in our DFT code, 4 runs (577 atoms): 134 to 162 s each on one H100.", "HSE06 single point of the host alone in the dipole's cell, with a search for lower electronic states, in our DFT code (576 atoms): 124 s on one H100.", "r²SCAN relaxation of carriers that the clean core traps, in the dipole's cell, with a search for lower electronic states, in our DFT code, 6 runs (576 atoms): 71 to 359 s each on one H100.", "HSE06 single point of carriers that the clean core traps, in the dipole's cell, with a search for lower electronic states, in our DFT code, 3 runs (576 atoms): 129 to 148 s each on one H100.", "dielectric-dependent r²SCAN hybrid single point of the defect in the dipole's cell, with a search for lower electronic states, in our DFT code (577 atoms): 199 s on one H100.", "dielectric-dependent r²SCAN hybrid single point of the host alone in the dipole's cell, with a search for lower electronic states, in our DFT code (576 atoms): 190 s on one H100.", "r²SCAN relaxation of the host alone in the perfect supercell, with a search for lower electronic states, in our DFT code (576 atoms): 49 s on one H100.", "r²SCAN relaxation of the defect in the perfect supercell, with a search for lower electronic states, in our DFT code, 14 runs (577 atoms): 65 to 122 s each on one H100.", "HSE06 single point of the defect in the perfect supercell, with a search for lower electronic states, in our DFT code, 2 runs (577 atoms): 143 to 167 s each on one H100.", "HSE06 single point of the host alone in the perfect supercell, with a search for lower electronic states, in our DFT code (576 atoms): 127 s on one H100.", "dielectric-dependent r²SCAN hybrid single point of the defect in the perfect supercell, with a search for lower electronic states, in our DFT code (577 atoms): 191 s on one H100.", "dielectric-dependent r²SCAN hybrid single point of the host alone in the perfect supercell, with a search for lower electronic states, in our DFT code (576 atoms): 191 s on one H100."]}